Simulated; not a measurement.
{"about": "The threshold displacement energy is the least kinetic energy that one atom of a crystal has to be given for a defect to be left behind. It decides which ions and electrons damage the crystal in plasma etching, ion implantation and electron microscopy, and it depends strongly on the direction of the kick.", "case": "F, bonded to 2 Al, in AlF3 (α-AlF₃ structure), kicked in one direction (random direction 2, along [0.76 0.24 −1 0.91], 28° from pointing at a bonded neighbour)", "series": ["Displacing F, bonded to 2 Al, in AlF3 (α-AlF₃ structure), as the kick's direction (indexed in hexagonal axes) changes", "Displacing an atom X, bonded to 2 A, in crystals AX3 of the α-AlF₃ structure, with the kick's direction fixed (random direction 2, along [0.76 0.24 −1 0.91], 28° from pointing at a bonded neighbour), as the crystal changes"], "method": "Born–Oppenheimer molecular dynamics in r²SCAN, in VASP (plane waves to 450 eV, the PAW files Al_GW, F_GW_new, the Γ point alone, no spin, and Gaussian smearing of 0.1 eV), in a cell of 176 atoms at the lattice constants of r²SCAN. One atom of the relaxed crystal is given the kick, and our own velocity Verlet integrator moves the atoms on VASP's forces. Friction on the half of the atoms that lie farthest from the kick stands in for the rest of the crystal. A trajectory ends once every atom is back on a site of its own element, though not necessarily its first one, or once the damage has stopped changing. What is left is then relaxed, and counts as damage if an atom is still out of place and the cell lies over 0.5 eV above the perfect one. The kick is raised in strides of 20%, or more while no atom gets far, and the first stride that leaves damage is halved. Where an atom first went over 1.8 bonds and came back, at under two thirds of the threshold, the kicks 9.5% on either side are tried too.", "limits": "The nuclei are classical and start at rest, with no thermal or zero-point motion, which would blur the threshold. The electrons stay in their lowest state without spin, so excited states and doping play no part. The cell as a whole is neutral, though a vacancy and an interstitial in it can take opposite charges. Damage counts as lasting if it's still there at the end, however small the barrier to its healing, so much of it may not survive at room temperature. A stronger kick doesn't always leave more damage, and a narrow window of damage can be missed between the kicks that were tried, or below them.", "tests_of_the_method": "The cell's size, the friction and the rules for ending a trajectory were tested without DFT, on 180 thresholds in eight classical models of Si, diamond, SiC, GaN, CdTe, quartz and MgO, against longer runs in cells of about 4,000 atoms with no friction, and with the damage relaxed in both. Of the thresholds for any damage, 60% were the same and 86% within 20%, but 8% differed by over a factor of 1.5, and those for a vacancy and an interstitial did about as well. In the same models a search in steps of 9.5% found a lower window of damage in a tenth of the cases, a median 30% lower. The PAW files' errors at short range are from two free atoms' energy in r²SCAN, in VASP at 400 eV, less that with all electrons, in PySCF. Of 24 relaxed vacancy–interstitial pairs that were drawn at random (in Al2O3, AlN, GaAs, Ge, MgO, Si3N4, SiC, SiGe, SiO2), and run for 0.5 ps at about 250 K, 24 lasted. ", "lab_check": "In crystals of this sort these thresholds haven't been checked against measurements. In oxides, the same method's least thresholds for O came out 60% and 72% under two measured ones.", "crystal_in_r²SCAN": {"name": "AlF3 (α-AlF₃ structure)", "axes_in_which_directions_are_indexed_Å": {"a": [4.844, 0.0, 0.0], "b": [-2.422, 4.195, 0.0], "c": [0.0, 0.0, 12.475]}, "volume_per_atom_Å³": 10.56, "masses_Da": {"Al": 26.98, "F": 19.0}, "shortest_distance_between_the_supercell's_images_Å": 12.9, "the_struck_atom's_bonds_Å": {"Al": [1.8, 1.8]}, "the_struck_atom's_Bader_charge": -0.86, "mean_Bader_charges": {"Al": 2.58, "F": -0.86}}, "direction": {"name": "random direction 2, along [0.76 0.24 −1 0.91], 28° from pointing at a bonded neighbour", "unit_vector": [0.403, 0.38, 0.833], "atoms_near_its_line": [{"element": "Al", "ahead_Å": 1.58, "aside_Å": 0.86}, {"element": "F", "ahead_Å": 2.43, "aside_Å": 0.77}, {"element": "F", "ahead_Å": 3.16, "aside_Å": 1.73}, {"element": "F", "ahead_Å": 4.97, "aside_Å": 0.65}]}, "threshold_displacement_energy_in_r²SCAN": {"for_any_lasting_damage": {"eV": 44.8, "between_eV": [42.8, 46.9]}, "for_a_vacancy_and_an_interstitial": {"eV": 44.8, "between_eV": [42.8, 46.9]}, "about": "Each is the middle of the two kicks that it lies between. The second needs an empty site: one that is left over when as many sites as possible are each given an atom of their own, within 0.8 of their shortest bond, or 0.65 for an atom of another element that has a nearer site. In this open network, an atom with up to four neighbours also fills its first site while it keeps half of them, and has no bond to its own element. And a left-over site with up to four neighbours counts as empty only if the changes in all the atoms' coordination numbers, taken without sign and with 2 more for each bond between anions, add up to more than its own number of neighbours. Otherwise the network is taken to have only switched bonds. The second is usually sought up to three times the first, or 153 eV. The first also counts switched bonds and swapped atoms, if they cost over 0.5 eV. Either counts damage among any of the crystal's elements, and not only the struck one."}, "kicks_tried_in_r²SCAN": [{"kick_eV": 11.9, "outcome": "no damage: the crystal healed", "farthest_move_of_the_struck_atom_Å": 1.19, "most_kinetic_energy_of_another_atom_eV": 3.2, "fs": 83, "steps": 36, "drift_in_energy_as_percent_of_the_kick": 0.8}, {"kick_eV": 14.3, "outcome": "no damage: the crystal healed", "farthest_move_of_the_struck_atom_Å": 1.32, "most_kinetic_energy_of_another_atom_eV": 3.9, "fs": 93, "steps": 41, "drift_in_energy_as_percent_of_the_kick": 0.4}, {"kick_eV": 17.2, "outcome": "no damage: the crystal healed", "farthest_move_of_the_struck_atom_Å": 1.48, "most_kinetic_energy_of_another_atom_eV": 4.5, "fs": 107, "steps": 47, "drift_in_energy_as_percent_of_the_kick": 0.2}, {"kick_eV": 20.6, "outcome": "no damage: the crystal healed", "farthest_move_of_the_struck_atom_Å": 1.69, "most_kinetic_energy_of_another_atom_eV": 5.4, "fs": 122, "steps": 54, "drift_in_energy_as_percent_of_the_kick": 0.1}, {"kick_eV": 24.8, "outcome": "no damage: the crystal healed", "farthest_move_of_the_struck_atom_Å": 1.97, "most_kinetic_energy_of_another_atom_eV": 6.4, "fs": 131, "steps": 61, "drift_in_energy_as_percent_of_the_kick": 0.3}, {"kick_eV": 29.7, "outcome": "no damage: the crystal healed", "farthest_move_of_the_struck_atom_Å": 2.3, "most_kinetic_energy_of_another_atom_eV": 7.4, "fs": 149, "steps": 70, "drift_in_energy_as_percent_of_the_kick": 0.3}, {"kick_eV": 35.7, "outcome": "no damage: the crystal healed", "farthest_move_of_the_struck_atom_Å": 2.69, "most_kinetic_energy_of_another_atom_eV": 9.1, "fs": 227, "steps": 92, "drift_in_energy_as_percent_of_the_kick": 0.1}, {"kick_eV": 42.8, "outcome": "no damage: the crystal healed as it was relaxed, after 2 F atoms had changed places", "farthest_move_of_the_struck_atom_Å": 4.09, "most_kinetic_energy_of_another_atom_eV": 11.9, "fs": 331, "steps": 121, "drift_in_energy_as_percent_of_the_kick": 0.2}, {"kick_eV": 46.9, "outcome": "damage (empty sites: 1 F; atoms between sites or sharing one: 2 F)", "farthest_move_of_the_struck_atom_Å": 4.45, "most_kinetic_energy_of_another_atom_eV": 13.3, "stored_energy_eV": 5.55, "fs": 326, "steps": 124, "drift_in_energy_as_percent_of_the_kick": 0.1}, {"kick_eV": 51.4, "outcome": "damage (empty sites: 1 F; atoms between sites or sharing one: 2 F)", "farthest_move_of_the_struck_atom_Å": 4.41, "most_kinetic_energy_of_another_atom_eV": 15.0, "stored_energy_eV": 5.65, "fs": 552, "steps": 185, "drift_in_energy_as_percent_of_the_kick": -0.3}], "course_of_the_weakest_damaging_kick_in_r²SCAN": {"kick_eV": 46.9, "columns": ["fs", "the struck atom's distance from its site, Å", "its kinetic energy, eV", "the cell's potential energy, eV"], "rows": [[3.1, 0.66, 39.67, 6.99], [4.15, 0.86, 32.52, 13.24], [6.46, 1.22, 20.96, 17.32], [9.32, 1.52, 11.51, 18.23], [13.88, 1.76, 6.49, 20.76], [20.44, 1.96, 6.17, 19.52], [30.23, 2.35, 4.85, 24.94], [45.3, 2.97, 1.84, 25.8], [68.39, 3.39, 0.07, 30.39], [101.51, 3.63, 0.62, 25.98], [152.03, 3.66, 0.03, 22.2], [228.01, 4.22, 0.22, 20.17]], "highest_potential_energy": {"eV": 30.54, "as_percent_of_the_kick": 65, "fs": 65.3, "the_struck_atom's_distance_from_its_site_Å": 3.37}, "most_kinetic_energy_of_another_atom": {"element": "F", "eV": 13.27, "fs": 11.9}, "closest_approaches_Å": {"Al–Al": 2.77, "Al–F": 1.15, "F–F": 1.25}, "error_of_the_PAW_files_for_two_free_atoms_that_close_as_percent_of_the_kick": {"Al–F": -0.9, "F–F": 0.2}}, "what_it_leaves_in_r²SCAN": {"kick_eV": 46.9, "the_struck_atom_ends": "between sites, 4.0 Å from its start", "empty_sites": [{"element": "F", "from_the_struck_atom's_site_Å": 0.0}], "atoms_out_of_place": 2, "those_atoms": [{"atom": "the struck F (number 2)", "moved_Å": 3.99, "nearest_site": "F", "from_that_site_Å": 0.83, "from_the_nearest_empty_site_or_its_periodic_image_Å": 3.99, "neighbours_Å": [["Al", 1.74], ["Al", 1.82]]}, {"atom": "another F (number 103)", "moved_Å": 1.39, "nearest_site": "F", "from_that_site_Å": 1.39, "from_the_nearest_empty_site_or_its_periodic_image_Å": 5.41, "neighbours_Å": [["Al", 1.78]]}], "atoms_that_took_a_like_atom's_site": 0, "stored_energy_eV": 5.55, "stored_as_percent_of_the_kick": 12}, "energies_by_method": {"about": "Single points in VASP, without spin, on the r²SCAN structures from the kick of 46.9 eV, each less the perfect cell's energy in the same method. They show how far the methods agree on the energies behind the threshold, and aren't thresholds themselves.", "potential_energy_of_its_highest_frame": {"r²SCAN": {"eV": 30.54}, "PBEsol": {"eV": 28.79, "percent_over_r²SCAN": -5.7}, "RPBE": {"eV": 29.74, "percent_over_r²SCAN": -2.6}, "HSE06": {"eV": 30.75, "percent_over_r²SCAN": 0.7}, "with_other_settings": {"r²SCAN on four k-points": {"eV": 30.54, "percent_over_r²SCAN": 0.0}}, "the_methods_agree_on_its_sign": true}, "energy_stored_in_the_relaxed_damage": {"r²SCAN": {"eV": 5.55}, "PBEsol": {"eV": 5.35, "percent_over_r²SCAN": -3.6}, "RPBE": {"eV": 5.69, "percent_over_r²SCAN": 2.5}, "HSE06": {"eV": 5.56, "percent_over_r²SCAN": 0.1}, "with_other_settings": {"r²SCAN on four k-points": {"eV": 5.55, "percent_over_r²SCAN": 0.0}}, "the_methods_agree_on_its_sign": true}, "spin": "In r²SCAN, a start from parallel moments on the atoms around the damage finds no lower state with spin."}, "projectiles_from_r²SCAN's_threshold_for_any_damage": {"about": "The least energy with which each could hand a free atom of this element 44.8 eV, in one head-on collision. These aren't a real ion's thresholds: it loses energy on its way in and pushes on several atoms at once, but in a compound can hand on more by way of another element's atom.", "ions_eV": {"H": 234.0, "He": 77.9, "B": 48.5, "F": 44.8, "Ar": 51.3, "As": 69.4, "Xe": 101.0}, "electron_keV": 300.0}, "structures": {"about": "Lengths are in Å, positions are Cartesian, and atoms are counted from 0.", "primitive_cell": {"symbols": ["Al", "Al", "F", "F", "F", "F", "F", "F"], "cell": [[2.422, 1.3984, 4.1584], [-2.422, 1.3984, 4.1584], [0.0, -2.7967, 4.1584]], "positions": [[0.0, 0.0, 6.2376], [0.0, 0.0, 0.0], [-0.4481, -1.3984, 5.198], [1.435, 0.3111, 5.198], [-0.987, 1.0872, 5.198], [0.4481, 1.3984, 7.2772], [-1.435, -0.3111, 7.2772], [0.987, -1.0872, 7.2772]]}, "struck_atom_of_the_primitive_cell": 2, "supercell_in_primitive_vectors": [[0, 3, -2], [-2, 0, 3], [2, 1, 0]], "struck_atom_of_the_supercell": {"number": 2, "starts_at": [-5.292, -4.195, 9.356]}, "supercell_after_the_kick_of_46.9_eV": {"symbols": ["Al", "Al", "F", "F", "F", "F", "F", "F", "Al", "Al", "F", "F", "F", "F", "F", "F", "Al", "Al", "F", "F", "F", "F", "F", "F", "Al", "Al", "F", "F", "F", "F", "F", "F", "Al", "Al", "F", "F", "F", "F", "F", "F", "Al", "Al", "F", "F", "F", "F", "F", "F", "Al", "Al", "F", "F", "F", "F", "F", "F", "Al", "Al", "F", "F", "F", "F", "F", "F", "Al", "Al", "F", "F", "F", "F", "F", "F", "Al", "Al", "F", "F", "F", "F", "F", "F", "Al", "Al", "F", "F", "F", "F", "F", "F", "Al", "Al", "F", "F", "F", "F", "F", "F", "Al", "Al", "F", "F", "F", "F", "F", "F", "Al", "Al", "F", "F", "F", "F", "F", "F", "Al", "Al", "F", "F", "F", "F", "F", "F", "Al", "Al", "F", "F", "F", "F", "F", "F", "Al", "Al", "F", "F", "F", "F", "F", "F", "Al", "Al", "F", "F", "F", "F", "F", "F", "Al", "Al", "F", "F", "F", "F", "F", "F", "Al", "Al", "F", "F", "F", "F", "F", "F", "Al", "Al", "F", "F", "F", "F", "F", "F", "Al", "Al", "F", "F", "F", "F", "F", "F"], "cell": [[-7.2661, 9.7886, 4.1584], [-4.8441, -11.1869, 4.1584], [2.422, 4.1951, 12.4751]], "positions": [[-4.76, -2.56, 10.57], [-4.84, -2.8, 4.17], [-5.97, -7.35, 11.71], [-3.48, -2.51, 9.35], [-5.8, -1.8, 9.36], [-4.26, -1.25, 11.52], [-6.21, -3.06, 11.42], [-3.87, -3.86, 11.38], [-4.82, -5.58, 14.59], [-4.79, -5.87, 8.22], [-5.11, -7.11, 13.79], [-3.4, -5.25, 13.51], [-5.82, -4.61, 13.44], [-4.39, -4.15, 15.56], [-6.28, -5.85, 15.62], [-3.81, -6.61, 15.67], [-7.24, -1.4, 14.56], [-7.28, -1.41, 8.33], [-7.61, -2.81, 13.52], [-5.79, -1.05, 13.52], [-8.22, -0.31, 13.51], [-6.77, 0.0, 15.6], [-8.68, -1.71, 15.57], [-6.25, -2.45, 15.62], [-9.64, 2.8, 14.59], [-9.69, 2.79, 8.3], [-10.12, 1.43, 13.51], [-8.27, 3.14, 13.51], [-10.76, 3.89, 13.59], [-9.21, 4.24, 15.57], [-10.92, 2.48, 15.73], [-8.6, 1.71, 15.56], [-9.65, -0.05, 18.72], [-9.68, 0.0, 12.49], [-10.1, -1.45, 17.7], [-8.21, 0.28, 17.67], [-10.64, 0.97, 17.65], [-9.23, 1.39, 19.72], [-11.11, -0.33, 19.75], [-8.67, -1.08, 19.79], [-0.04, 0.05, 6.21], [0.03, -0.05, -0.02], [-0.43, -1.4, 5.21], [1.45, 0.34, 5.22], [-0.96, 1.04, 5.04], [0.34, 1.5, 7.2], [-1.44, -0.35, 7.25], [0.98, -1.0, 7.28], [-2.43, 1.43, 10.37], [-2.46, 1.4, 4.1], [-2.91, -0.01, 9.37], [-1.02, 1.72, 9.31], [-3.44, 2.5, 9.36], [-1.97, 2.83, 11.41], [-3.85, 1.17, 11.48], [-1.44, 0.33, 11.41], [-2.42, -1.38, 14.57], [-2.44, -1.38, 8.3], [-2.9, -2.76, 13.48], [-1.01, -1.08, 13.5], [-3.4, -0.22, 13.59], [-1.95, -0.01, 15.63], [-3.85, -1.69, 15.61], [-1.44, -2.5, 15.58], [-2.39, -4.3, 18.64], [-2.41, -4.18, 12.48], [-2.84, -5.67, 17.66], [-0.97, -3.96, 17.6], [-3.36, -3.14, 17.64], [-1.85, -2.91, 19.65], [-3.82, -4.55, 19.65], [-1.4, -5.32, 19.73], [-4.85, 5.59, 10.37], [-4.81, 5.54, 4.2], [-5.33, 4.19, 9.38], [-3.41, 5.89, 9.34], [-5.84, 6.67, 9.34], [-4.42, 7.01, 11.39], [-6.28, 5.3, 11.44], [-3.86, 4.51, 11.42], [-4.83, 2.84, 14.59], [-4.87, 2.81, 8.31], [-5.34, 1.46, 13.56], [-3.41, 3.12, 13.52], [-5.84, 3.92, 13.54], [-4.37, 4.23, 15.6], [-6.24, 2.51, 15.65], [-3.85, 1.71, 15.6], [-4.83, -0.01, 18.75], [-4.82, 0.12, 12.55], [-5.22, -1.43, 17.75], [-3.4, 0.3, 17.71], [-5.8, 1.07, 17.7], [-4.38, 1.38, 19.79], [-6.25, -0.34, 19.78], [-3.79, -1.04, 19.88], [-4.86, -3.12, 22.92], [-4.82, -2.8, 16.65], [-5.4, -4.05, 21.4], [-3.39, -2.57, 21.79], [-5.84, -1.8, 21.83], [-4.52, -1.21, 23.69], [-6.37, -3.05, 23.93], [-4.75, -4.83, 23.4], [-7.27, 7.0, 14.54], [-7.28, 7.0, 8.32], [-7.74, 5.61, 13.51], [-5.86, 7.3, 13.48], [-8.3, 8.08, 13.52], [-6.84, 8.4, 15.57], [-8.72, 6.7, 15.59], [-6.3, 5.91, 15.58], [-7.26, 4.19, 18.71], [-7.25, 4.22, 12.48], [-7.71, 2.78, 17.68], [-5.84, 4.5, 17.65], [-8.25, 5.3, 17.68], [-6.79, 5.6, 19.73], [-8.68, 3.87, 19.74], [-6.28, 3.1, 19.76], [-7.27, 1.39, 22.89], [-7.23, 1.39, 16.65], [-7.68, -0.03, 21.87], [-5.81, 1.7, 21.86], [-8.22, 2.46, 21.8], [-6.82, 2.82, 23.9], [-8.74, 1.11, 23.89], [-6.32, 0.4, 23.99], [0.0, 2.78, 14.54], [0.03, 2.84, 8.37], [-0.47, 1.39, 13.51], [1.45, 3.06, 13.5], [-0.99, 3.87, 13.49], [0.43, 4.18, 15.55], [-1.43, 2.46, 15.6], [0.96, 1.7, 15.6], [-0.01, -0.02, 18.73], [-0.01, 0.01, 12.46], [-0.48, -1.43, 17.71], [1.41, 0.31, 17.69], [-1.02, 1.06, 17.73], [0.4, 1.37, 19.79], [-1.45, -0.38, 19.87], [0.98, -1.1, 19.76], [-2.43, 6.98, 14.53], [-2.42, 6.96, 8.28], [-2.92, 5.59, 13.48], [-0.98, 7.3, 13.5], [-3.41, 8.05, 13.46], [-2.02, 8.39, 15.53], [-3.88, 6.69, 15.58], [-1.47, 5.81, 15.47], [-2.44, 4.21, 18.7], [-2.43, 4.21, 12.46], [-2.87, 2.8, 17.67], [-1.03, 4.54, 17.64], [-3.44, 5.29, 17.67], [-2.15, 5.57, 19.79], [-3.87, 3.82, 19.74], [-1.45, 3.12, 19.75], [-4.87, 8.4, 18.72], [-4.85, 8.39, 12.44], [-5.33, 7.0, 17.68], [-3.44, 8.67, 17.68], [-5.86, 9.47, 17.67], [-4.42, 9.8, 19.75], [-6.32, 8.11, 19.76], [-3.93, 7.31, 19.79], [-4.84, 5.6, 22.89], [-4.86, 5.62, 16.63], [-5.25, 4.17, 21.86], [-3.42, 5.93, 21.88], [-5.84, 6.67, 21.84], [-4.39, 7.0, 23.94], [-6.27, 5.29, 23.92], [-3.82, 4.52, 23.94]]}}, "run_times": ["r²SCAN relaxation of the crystal's own cell in VASP (8 atoms): 369 s on 16 vCPUs (Intel Xeon).", "r²SCAN relaxation in VASP (176 atoms): 437 s on 32 vCPUs (Intel Xeon).", "a leg of a r²SCAN trajectory in VASP, 19 runs (176 atoms): 1,640 to 3,759 s each on 32 vCPUs (AMD EPYC, Intel Xeon).", "r²SCAN relaxation after a trajectory, in VASP, 3 runs (176 atoms): 1,121 to 1,608 s each on 32 vCPUs (AMD EPYC, Intel Xeon).", "single points in VASP (r²SCAN, PBEsol, RPBE), 3 runs (176 atoms): 232 to 272 s each on 32 vCPUs (AMD EPYC, Intel Xeon).", "single point in VASP (r²SCAN), 4 runs (176 atoms): 270 to 662 s each on 32 vCPUs (AMD EPYC, Intel Xeon).", "single points in VASP (r²SCAN, HSE06), 3 runs (176 atoms): 1,186 to 1,565 s each on 32 vCPUs (AMD EPYC, Intel Xeon).", "r²SCAN single point in VASP, with Bader's charges by critic2 (176 atoms): 209 s on 32 vCPUs (AMD EPYC)."]}